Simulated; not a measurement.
{"formula": "Dy2Te5O13", "space_group": "P-1", "property": "orbital make-up of the electronic states", "method": {"name": "r²SCAN+rVV10, with Löwdin's projections of the states", "program": "our DFT code", "known_error": "In our tests on 61 crystals, our DFT code and VASP agreed within 0.05 eV on a centre and 1 point on a share nine times in ten, but another choice of orbitals often changes a share by 10 to 60% of itself, and typically moves a centre by 0.1 eV, or by 0.3 for an early metal's d and 0.7 for a metal's p."}, "notes": ["Our DFT code projects the states on free atoms' orbitals, made orthogonal by Löwdin's method, and our own script averages over energy, so counts and shares are approximate.", "A shell's centre is the mean energy of the middle 80% of its filled states, over all its element's atoms, and its marks are the means around their 10% and 90% points. Its count includes its share of the bonds, so a formally empty shell has one too.", "What a shell has below the lowest energy that is counted, as in the 2s bands of N, O and F, is left out, so its count can be short.", "Energies are from the valence-band top, and states are counted down to −12 eV, or −17 for Te 5s. A shell may have gaps between its marks, so its centre is a mean and needn't be a level. Weight in a distant band can pull a mark far out, and the centre too.", "The shares of the highest filled and the lowest empty state are means over any states that are degenerate with them. Those within 0.3 eV can differ, since a flatter band nearby can outweigh that state.", "The rest of the states lies in shells that aren't named, such as most elements' outer s, or in no orbital, as between the atoms. Most metals' empty p shells aren't projected on, so their neighbours' counts and shares take in part of that weight.", "The d shell of Dy is wide enough to take in part of the neighbours' states, so its weight in the filled states can be too high.", "These states are calculated without spin–orbit coupling, which would split Te 5p.", "The remaining notes are on the crystal's structure and ground state.", "Dy is calculated as trivalent, with its 4f electrons held in the core, so their moment and levels are left out. Its PAW file is pslibrary's, regenerated with an added f projector that was set by agreement with VASP.", "The gap in r²SCAN+rVV10 is usually too narrow, but the 4f levels that are left out, above all Pr's and Tb's, can really lie inside a wide gap, and make the real one narrower still.", "The ground state's values with spin–orbit coupling are our DFT code's without it, plus the changes that VASP finds in r²SCAN, since our DFT code can't add it with our PAW files that hold 4f electrons in the core."], "values": {"filled_shells": {"Dy 5d": {"electrons_per_atom": 1.2, "centre_eV": -3.34, "lower_mark_eV": -6.1, "upper_mark_eV": -1.3}, "Te 5s": {"electrons_per_atom": 1.4, "centre_eV": -8.04, "lower_mark_eV": -10.7, "upper_mark_eV": -0.9}, "Te 5p": {"electrons_per_atom": 1.9, "centre_eV": -4.25, "lower_mark_eV": -6.4, "upper_mark_eV": -1.1}, "O 2p": {"electrons_per_atom": 5.0, "centre_eV": -2.67, "lower_mark_eV": -6.0, "upper_mark_eV": -0.9}}, "shares_within_0.3_eV_of_the_valence_band_top_percent": {"O 2p": 63, "Te 5p": 18, "Te 5s": 14, "Dy 5d": 2, "the rest": 3}, "shares_within_0.3_eV_of_the_conduction_band_bottom_percent": {"Te 5p": 62, "O 2p": 17, "Dy 5d": 4, "Te 5s": 1, "the rest": 16}, "shares_of_the_highest_filled_state_percent": {"O 2p": 66, "Te 5p": 16, "Te 5s": 14, "Dy 5d": 1, "the rest": 3}, "shares_of_the_lowest_empty_state_percent": {"Te 5p": 63, "O 2p": 15, "Dy 5d": 4, "Te 5s": 1, "the rest": 17}}, "structure": {"cell": {"a": 6.933, "b": 8.575, "c": 10.477, "alpha": 88.89, "beta": 86.71, "gamma": 74.99}, "sites": [["Dy", "2i", 0.0034, 0.2652, 0.2636], ["Dy", "2i", 0.4474, 0.4721, 0.3205], ["Te", "2i", 0.1237, 0.3464, 0.6071], ["Te", "2i", 0.1556, 0.8056, 0.1354], ["Te", "2i", 0.2743, 0.3944, 0.9815], ["Te", "2i", 0.2916, 0.8811, 0.4708], ["Te", "2i", 0.4321, 0.9039, 0.8038], ["O", "2i", 0.0466, 0.3494, 0.063], ["O", "2i", 0.0595, 0.0175, 0.1915], ["O", "2i", 0.0609, 0.8195, 0.5319], ["O", "2i", 0.0624, 0.2686, 0.7805], ["O", "2i", 0.1217, 0.49, 0.3933], ["O", "2i", 0.2361, 0.4946, 0.6844], ["O", "2i", 0.3113, 0.7338, 0.7911], ["O", "2i", 0.3299, 0.7427, 0.2688], ["O", "2i", 0.3339, 0.2231, 0.2777], ["O", "2i", 0.3353, 0.514, 0.1149], ["O", "2i", 0.3412, 0.9835, 0.6252], ["O", "2i", 0.4606, 0.1928, 0.0175], ["O", "2i", 0.4649, 0.6733, 0.4963]], "relaxed_in": "r²SCAN+rVV10", "starting_structure": "a measured one from the Crystallography Open Database"}, "ground_state": {"method": "r²SCAN+rVV10", "program": "our DFT code", "energy_above_hull_meV_per_atom": 7, "magnetic_order_without_4f_moments": "none"}, "run_times": {"this_property": ["Our DFT code, r²SCAN+rVV10 single point with density of states (40 atoms, 36 k-points, 378-point k-mesh for the density of states): 3.4 min on 16 vCPUs (AMD EPYC)."]}}